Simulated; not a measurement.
{"formula": "V4ZnC3", "space_group": "P6_3/mmc", "property": "relaxed structure and formation energy", "method": {"name": "r²SCAN", "program": "dft", "known_error": "On alloys and other crystals with few anions or none in our tests, it missed measured formation enthalpies by 0.05 eV per atom and volumes by 1.5% on average. Its competing phases and elements may have used any of our builds. Put on one zero, their energies agreed within 0.13 meV per atom in nine of ten, but about one magnetic run in fifty ended in another state."}, "notes": ["A learned potential took the relaxation's first steps, and DFT finished it. No distortion of lower symmetry was looked for, except any that an order of spins or orbitals brings, so the crystal may be unstable against one.", "The hull is built from a list of measured and predicted phases of these elements, in the same method. Most of those were relaxed by a learned potential and then loosely by DFT, which in a few left the potential's cell as it was.", "In our tests the cohesive energies of 22 transition metals missed by 0.4 eV per atom on average, and a compound carries its elements' errors in proportion.", "The states at the Fermi level are averaged over about 0.1 eV.", "A label such as V1 counts that element's sites, in the structure's order.", "The formation energy is relative to bcc V, hcp Zn and graphite.", "Our list of phases has no other structure of this formula, so none was compared."], "values": {"formation_energy_eV_per_atom": -0.52, "energy_above_hull_meV_per_atom": 47, "cohesive_energy_eV_per_atom": 5.89, "band_gap_eV": 0.0, "states_at_fermi_level_per_eV_per_atom": 0.41, "unenhanced_sommerfeld_coefficient_mJ_per_K2_per_mol_of_atoms": 0.96, "density_g_per_cm3": 6.12, "volume_Å3_per_atom": 10.35, "magnetic_order": "none", "dimensions_of_bonding": 3, "is_polar": false, "nearest_neighbours_Å": {"V–C": 1.97, "V–Zn": 2.73}, "neighbours": {"V1": "3 C at 1.97 Å, 3 Zn at 2.73 Å and 9 V (3 at 2.82 and 6 at 2.91 Å)", "V2": "6 C at 2.08 Å and 12 V (3 at 2.82, 6 at 2.91 and 3 at 2.98 Å) [VC₆ octahedron]", "Zn": "6 V at 2.73 Å and 6 Zn at 2.91 Å [anticuboctahedron]", "C1": "6 V at 2.08 Å", "C2": "6 V (3 at 1.97 and 3 at 2.08 Å)"}, "lowest_mixture_of_other_formulas": [{"formula": "V6C5", "space_group": "P3_112", "share_of_atoms": 0.802, "formation_energy_eV_per_atom": -0.662, "structure_is_from": "the Materials Project"}, {"formula": "VZn3", "space_group": "Pm-3m", "share_of_atoms": 0.167, "formation_energy_eV_per_atom": -0.106, "structure_is_from": "the Materials Project"}, {"formula": "V2C", "space_group": "Pnma", "share_of_atoms": 0.031, "formation_energy_eV_per_atom": -0.572, "structure_is_by_analogy": true}], "energy_above_that_mixture_meV_per_atom": 47}, "structure": {"cell": {"a": 2.908, "c": 22.619}, "sites": [["V", "4e", 0, 0, 0.1547], ["V", "4f", "1/3", "2/3", 0.0544], ["Zn", "2c", "1/3", "2/3", 0.25], ["C", "2a", 0, 0, 0], ["C", "4f", "1/3", "2/3", 0.6089]], "relaxed_in": "r²SCAN", "before_relaxation": {"source": "a calculated one from the Open Quantum Materials Database", "space_group": "P6_3/mmc", "cell": {"a": 2.916, "c": 22.742}, "sites": [["V", "4e", 0, 0, 0.1541], ["V", "4f", "1/3", "2/3", 0.0542], ["Zn", "2c", "1/3", "2/3", 0.25], ["C", "2a", 0, 0, 0], ["C", "4f", "1/3", "2/3", 0.6081]]}}, "notes_on_the_results": {"notes": ["Through its 3 C, V1 shares edges with 3 V, and corners with 9 V (V–C–V 95 to 175°). Through its 6 C, V2 shares edges with 12 V, and corners with 6 V (V–C–V 175 to 180°). That count leaves out Zn.", "The V₂C in the mixture lies 9 meV per atom below a measured form, which is in space group Pbcn (COD 1533881).", "No lower state came from starting with parallel or opposed spins."]}, "run_times": {"relaxation_and_ground_state": ["The learned potential PET-OMat, first guess at the structure, which DFT may not use (16 atoms): 6 s on 4 vCPUs (AMD EPYC).", "r²SCAN single point, 11 runs (16 atoms): from 9 s (288 k-points, light settings) to 33 s (288 k-points, spin-polarised, light settings) on 4 vCPUs (AMD EPYC), summing to 3.9 min.", "r²SCAN single point, 5 runs (spin-polarised, light settings): from 8 s (16 atoms, 288 k-points) to 32 s (32 atoms, 144 k-points) on 16 vCPUs (AMD EPYC), summing to 97 s.", "r²SCAN relaxation (16 atoms, 338 k-points, 5 steps): 11 s on 16 vCPUs (AMD EPYC).", "r²SCAN single point with band energies (16 atoms, 392 k-points, bands at 136 k-points): 12 s on 16 vCPUs (AMD EPYC).", "Together these used 48 vCPU-minutes."]}}